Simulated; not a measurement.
{"formula": "SrSb2", "space_group": "Pnma", "property": "Mössbauer parameters", "of": {"nucleus": "121Sb"}, "method": {"name": "r²SCAN+rVV10", "program": "dft", "known_error": "In our tests its isomer shifts missed 16 measured ones by 0.5 mm/s on average, and its quadrupole couplings missed 83 measured ones of various elements, three of them Sb's, by 10% in the median."}, "notes": ["The parameters are for atoms at rest. Velocities are for the γ ray of 37.13 keV. The coupling is eQVzz, for the ground level's tabulated quadrupole moment Q of −543 mb (Stone, IAEA, INDC(NDS)-0833, 2021). A site's number counts its element's sites in the structure's order.", "The isomer shift is against InSb, from the density at the nucleus by a straight line that is fitted to the measured shifts of 16 sites. In our tests that line put InSb itself at +0.47 mm/s, and not at zero. How well it ranks similar crystals hasn't been tested.", "Spin–orbit coupling is left out, which can move the gradients at and beside Sb. In our tests it moved some heavy elements' by next to nothing, and Bi's in Bi₂Se₃ by over half."], "structure": {"cell": {"a": 7.688, "b": 4.262, "c": 11.706}, "sites": [["Sr", "4c", 0.1815, 0.25, 0.1196], ["Sb", "4c", 0.1291, 0.25, 0.4167], ["Sb", "4c", 0.1584, 0.25, 0.8224]], "relaxed_in": "r²SCAN+rVV10", "starting_structure": "a calculated one from the Alexandria database"}, "values": {"sites": {"Sb1": {"isomer_shift_mm_per_s": -1.33, "quadrupole_coupling_mm_per_s": 20.76, "Vzz_1e21_V_per_m2": -47.4, "asymmetry": 0.16, "Vzz_axis": "at 90° to its shortest bond (to Sb)"}, "Sb2": {"isomer_shift_mm_per_s": -0.55, "quadrupole_coupling_mm_per_s": 18.9, "Vzz_1e21_V_per_m2": -43.1, "asymmetry": 0.12, "Vzz_axis": "at 88° to its shortest bond (to Sb)"}}, "mean_isomer_shift_mm_per_s": -0.94}, "ground_state": {"method": "r²SCAN+rVV10", "program": "dft", "energy_above_hull_meV_per_atom": 0, "magnetic_order": "none"}, "notes_on_the_results": {"notes": ["By Löwdin's projections, Sb1's valence shell holds 1.64 s and 3.38 p electrons, of which the p orbital along the axis of Vzz holds 1.47 electrons, and the two across it 0.95 each on average; Sb2's valence shell holds 1.58 s and 3.50 p electrons, of which the p orbital along the axis of Vzz holds 1.48 electrons, and the two across it 1.01 each on average. These counts move charge from anions to cations, so they compare only between sites with like neighbours, and to about 0.03 electron. In our tests such counts followed large changes of a gradient, but not always those of about 10%. In a few test crystals an s electron was worth about −19 mm/s of shift, and a p electron +1."]}, "run_times": {"this_property": ["r²SCAN+rVV10 single point with electric field gradients, 2 runs (12 atoms): 11 s (240 k-points) and 52 s (480 k-points) on 16 vCPUs.", "r²SCAN+rVV10 single point (12 atoms, 240 k-points): 27 s on 16 vCPUs (Intel Xeon).", "Together these used 24 vCPU-minutes."]}}